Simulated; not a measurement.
{"formula": "La4Ti5O2S12", "space_group": "Amm2", "property": "Bader charges", "method": {"name": "r²SCAN, with Bader's analysis of the density", "program": "our DFT code", "known_error": "In our tests on over 100 crystals, our DFT code's and VASP's mean charges of an element differed by 0.01 e in the median, and by about 0.3 e at most, in perchlorates, where our DFT code's match a calculation with all the electrons."}, "notes": ["Sites are numbered by element in the order of the structure's list, and are given only where an element's atoms differ by 0.05 e or more.", "A Bader charge is not an oxidation state: in a salt it's usually smaller, and in an alloy it also counts how the atoms share the space.", "Our own script averages the atoms' charges, and gives any maximum of the density on a bond between two like atoms of a non-metal or metalloid to those atoms.", "The remaining notes are on the crystal's structure and ground state.", "r²SCAN can choose the wrong magnetic order, or give one to a crystal that really has none."], "caution": "The crystal's structure or ground state is in some doubt; see the notes after the results.", "structure": {"cell": {"a": 8.514, "b": 14.59, "c": 14.628}, "sites": [["La", "4c", 0.2592, 0, 0], ["La", "4c", 0.2667, 0, 0.4214], ["La", "8f", 0.2643, 0.2082, 0.2155], ["Ti", "2a", 0, 0, 0.2267], ["Ti", "2a", 0, 0, 0.7199], ["Ti", "4d", 0, 0.1804, 0.541], ["Ti", "4e", 0.5, 0.1016, 0.611], ["Ti", "4e", 0.5, 0.1034, 0.8152], ["Ti", "4e", 0.5, 0.2471, 0.962], ["O", "2b", 0.5, 0, 0.5235], ["O", "2b", 0.5, 0, 0.8993], ["O", "4e", 0.5, 0.1889, 0.7114], ["S", "2a", 0, 0, 0.5479], ["S", "2a", 0, 0, 0.8739], ["S", "4c", 0.27, 0, 0.2116], ["S", "4c", 0.318, 0, 0.7103], ["S", "4d", 0, 0.1276, 0.3484], ["S", "4d", 0, 0.1378, 0.087], ["S", "4d", 0, 0.1649, 0.7013], ["S", "4e", 0.5, 0.131, 0.0806], ["S", "4e", 0.5, 0.1312, 0.3448], ["S", "8f", 0.2823, 0.1708, 0.8821], ["S", "8f", 0.2851, 0.1736, 0.5375]], "relaxed_in": "r²SCAN", "starting_structure": "a calculated one from the Alexandria database"}, "values": {"mean_charges_e": {"La": 1.98, "Ti": 1.77, "O": -1.31, "S": -1.18}, "charges_of_unlike_sites_e": {"Ti1": 1.67, "Ti2": 1.78, "Ti3": 1.67, "Ti4": 1.85, "Ti5": 1.89, "Ti6": 1.71, "S1": -1.21, "S2": -1.02, "S3": -1.18, "S4": -1.16, "S5": -1.29, "S6": -1.29, "S7": -1.1, "S8": -1.2, "S9": -1.22, "S10": -1.09, "S11": -1.21}, "mean_basin_volumes_Å3": {"La": 19.8, "Ti": 9.5, "O": 12.0, "S": 25.3}}, "ground_state": {"method": "r²SCAN", "program": "our DFT code", "energy_above_hull_meV_per_atom": 18, "magnetic_order": "ferromagnetic"}, "notes_on_the_results": {"notes": ["The remaining notes are on the crystal's structure and ground state.", "The crystal's relaxation moved far from the starting structure.", "The crystal's relaxation began in space group Pm with 46 atoms in the primitive cell, and ended within 0.03 Å of the higher symmetry of space group Amm2.", "Without a U, the gap in r²SCAN of a compound with moments on an open d shell can be several times too narrow."]}, "run_times": {"this_property": ["Our DFT code, r²SCAN single point with Bader charges (46 atoms, 48 k-points, spin-polarised): 7.8 min on 16 vCPUs (Intel Xeon)."]}}